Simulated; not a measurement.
{"subject": "A step of wet etching: the Ge–Si bond of GeH₂(SiH₃)–SiH₃, attacked in water by water, with 3 further water molecules", "context": "The cluster is a free molecule that stands for one site of SiGe, with no lattice to hold it. The etchant is met in rinses and every aqueous bath. Clusters and etchants are crossed systematically, so this needn't be a workable etch, and one step's rate isn't a film's etch rate.", "cluster_smiles": "[SiH3][GeH2:1][SiH3:2]", "etchant_smiles": "[OH2:3]", "numbered_atoms": "1 is the centre, 2 leaves it, and 3 or an atom like it attacks. Protons on N, O, S and halogens are free to move, so the names are of the starting forms.", "total_charge": 0, "method": {"search": "A learned potential (OrbMol-v2), with a correction for the solvent that we fitted to DFT, searched at random for the complexes, intermediates and saddles, with protons passing directly or by way of the other molecules. It kept only paths on which the named etchant breaks the named bond, though a water may bind the centre too, and which leave the cluster's other bonds whole. So an attack by another of the molecules, on another bond or on a capping group may be faster. Most of that search ran on a quicker network that we taught to copy the potential, which then refined the lowest. All structures are closed shells, so no path by way of radicals, or of the solid's own electrons and holes, was searched.", "structures_and_vibrations": "B3LYP-D4 in PySCF, in a C-PCM continuum of water with SMD's radii (but at least 2 Å for metals), then converged the lowest candidates, followed each saddle downhill to both its ends by relaxations in short steps, and gave the vibrations, by differences of its forces. Its basis is def2-SVP on H to F, and def2-TZVP on heavier atoms without the main groups' f functions, with diffuse functions on N, chalcogens and halogens. Every structure, vibration and energy here is from DFT or beyond. ", "energies": "Final energies are single points by PySCF, in the def2-TZVPD basis with density fitting, in SMD's continuum of water at 25 °C, with SMD18's radii for Br and I and at least 2 Å for each metal. Elements past Kr have def2's scalar-relativistic core potentials, and there is no other relativity, no spin–orbit coupling and no counterpoise correction. The second continuum is C-PCM, with 1.2 times the van der Waals radii (1.32 Å for H, and at least 2.4 Å for metals) and no surface tensions. The values in a vacuum are on the same structures. There most ions with two or more negative charges don't bind their last electrons, which only the basis holds in. CCSD(T) is a composite estimate of its basis limit in a vacuum, with ωB97M-V's solvation energy added: Hartree–Fock in quadruple zeta, MP2's correlation extrapolated from triple and quadruple zeta (both by PySCF), and Psi4's DLPNO-CCSD(T) less its local MP2 in triple zeta, with its normal cut-offs, but for a tight one on pairs and looser ones on triples. The bases are jun-cc-pV(n+d)Z for H, B to F and Al to Cl, cc-pwCVnZ for the d block, and aug-cc-pwCVnZ less its highest diffuse shell for the heavier p block, with core potentials from Cu on. The d block's outer cores and the heavier p block's d shells are correlated, and other cores are frozen. On 14 small reactions of ours, the local approximation was 0.014 eV (0.6% of their mean size) from canonical CCSD(T) on average, and at most 0.04 eV (3%), and bound every complex a little too weakly.", "charges_and_bond_orders": "Charges, Wiberg's bond orders (both in intrinsic atomic orbitals) and frontier levels are ωB97M-V's in SMD. Atoms are numbered by their lines in that point's own structure, and angles are in degrees.", "free_energies": "A free energy adds to each method's energy the zero-point and thermal terms of a rigid rotor and harmonic oscillator, with Grimme's free-rotor entropy for soft modes, at 1 mol/L. Each state is the lowest arrangement that was found for it, with no symmetry number or entropy of conformers, so values are for one bond. Changes of conformer and of hydrogen bonds, the moves of protons away from an intermediate's centre or within the reactants' and products' complexes, and a metal's uptake of water are all taken to be fast.", "barriers_and_rates": "The barrier is the largest rise in free energy along the path, from the separate reactants, their complex, or any intermediate that is reached before that rise's top. B3LYP-D4, with estimated thermal terms, judges which minima off the path are so reached. But where such a minimum seemed deep enough to raise the barrier, and its way in lay within about 30 kJ/mol of that top, ωB97M-V at 25 °C settles it for all methods. Every method's barrier is along the path that is lowest by ωB97M-V, which needn't be its own lowest. Rates are Eyring's, with no tunnelling or recrossing. The continuum is that of pure water at 25 °C at every temperature, which is a rough stand-in for a hot or concentrated bath, and its own entropy is counted in the energy. Bringing molecules together costs a gas's entropy here, so a barrier from the separate reactants probably grows too fast with temperature, by roughly 15 kJ/mol in 100 K, and these rates give no reliable activation energy."}, "known_errors": "These calculations missed their check against measurements, in every method. On 31 measured rates of molecules in water, ωB97M-V's barriers are 13 kJ/mol (17%) off on average, which is over a hundredfold in rate. It orders 49 of 53 clearly different pairs of molecules' rates rightly, but its differences are about as far off as the measured ones are large. Against 19 etch rates of Si, Ge and their compounds, each taken as one site's barrier, it's 27 kJ/mol (30%) off, and orders only 16 of 21 clear pairs rightly, so it doesn't predict selectivities. Its 22 activation energies are 30 kJ/mol (51%) too low on average. No molecule tested an oxidation, fluoride's attack on Si, or any bond of Si or Ge but Si–O, and nothing tested HfO₂, ZrO₂, a low-k film or any III–V compound but AlN. For bonds of Ge, ωB97M-V rightly makes SiGe slower than Si in TMAH, but with a barrier 40 kJ/mol (46%) too high. That of Ge in H₂O₂ is 57 (83%) too high, which wrongly makes it slower than Si there, though it really etches far faster. In our own tests, three new searches in place of the one, with an earlier and less thorough way of following them up, moved 102 barriers by 4 kJ/mol (6%) on average, 13 of them by over 10, and by at most 26. Converging and vibrating the structures again in a triple-zeta basis on every atom moved 21 smaller cases' barriers by 1.2 kJ/mol (1.4%) on average, and by at most 4. The forces leave out the grid's response. Adding it, on a finer grid, moved 34 structures' free energies by 0.3 kJ/mol on average (0.4% of a typical barrier), and by at most 3.", "separate_reactants": {"about": "The zero of every level is the cluster alone at 1 mol/L, and the etchant together with its waters at 13.8 mol/L, which is pure water's 55.3 shared among such clusters, each in the continuum.", "cluster": {"centre": "Ge2", "centre's_charge": 0.05, "centre's_neighbours": [{"atoms": "Ge2–Si3", "group": "SiH₃, which leaves", "length_ang": 2.391, "bond_order": 1.0, "charge": 0.44}, {"atoms": "Ge2–Si1", "group": "SiH₃", "length_ang": 2.391, "bond_order": 1.0, "charge": 0.44, "angle_from_the_leaving_atom": 111}, {"atoms": "Ge2–H7", "group": "H", "length_ang": 1.545, "bond_order": 0.97, "charge": -0.07, "angle_from_the_leaving_atom": 109}, {"atoms": "Ge2–H8", "group": "H", "length_ang": 1.545, "bond_order": 0.97, "charge": -0.07, "angle_from_the_leaving_atom": 109}], "highest_filled_eV": -9.633, "lowest_empty_eV": 1.108}, "etchant_with_its_waters": {"molecules": "4 H₂O", "highest_filled_eV": -11.552}}, "mechanism": "direct: no adduct of the new group was found to lie on the path", "lowest_path_found": [{"point": "the reactants' complex", "molecules": "GeSi₂H₈ + 4 H₂O", "free_energy_at_25_C_kJ_per_mol": {"ωB97M-V": 21.7, "PBE0-D3(BJ)": 19.9, "r²SCAN-D4": 21.6, "LC-ωPBE-D3(BJ)": 20.6, "CCSD(T)": 23.4, "ωB97M-V in C-PCM": 30.5}, "energy_without_thermal_terms_by_ωB97M-V_kJ_per_mol": -18.5, "centre": "Ge2", "centre's_charge": 0.05, "centre's_neighbours": [{"atoms": "Ge2–Si3", "group": "SiH₃, which leaves", "length_ang": 2.391, "bond_order": 1.0, "charge": 0.44}, {"atoms": "Ge2–Si1", "group": "SiH₃", "length_ang": 2.391, "bond_order": 1.0, "charge": 0.43, "angle_from_the_leaving_atom": 111}, {"atoms": "Ge2–H11", "group": "H", "length_ang": 1.544, "bond_order": 0.96, "charge": -0.07, "angle_from_the_leaving_atom": 109}, {"atoms": "Ge2–H12", "group": "H", "length_ang": 1.545, "bond_order": 0.97, "charge": -0.07, "angle_from_the_leaving_atom": 109}]}, {"point": "saddle 1", "what": "Between the two ends of its descents, Ge2–O5 forms and Ge2–Si3 breaks.", "unstable_mode_per_cm": "197i", "that_mode_mostly_changes": ["Ge2–Si3", "Ge2–O5"], "free_energy_at_25_C_kJ_per_mol": {"ωB97M-V": 194.4, "PBE0-D3(BJ)": 195.4, "r²SCAN-D4": 197.2, "LC-ωPBE-D3(BJ)": 207.0, "CCSD(T)": 211.4, "ωB97M-V in C-PCM": 205.0}, "energy_without_thermal_terms_by_ωB97M-V_kJ_per_mol": 159.7, "centre": "Ge2", "centre's_charge": 0.58, "centre's_neighbours": [{"atoms": "Ge2–Si3", "group": "SiH₃, which leaves", "length_ang": 3.351, "bond_order": 0.11, "charge": -0.28}, {"atoms": "Ge2–Si1", "group": "SiH₃", "length_ang": 2.383, "bond_order": 0.98, "charge": 0.45, "angle_from_the_leaving_atom": 73}, {"atoms": "Ge2–O5", "group": "OH₂", "length_ang": 1.98, "bond_order": 0.51, "charge": -0.69, "hydrogen_bonds_accepted": 0, "angle_from_the_leaving_atom": 155}, {"atoms": "Ge2–H11", "group": "H", "length_ang": 1.537, "bond_order": 0.96, "charge": -0.06, "angle_from_the_leaving_atom": 105}, {"atoms": "Ge2–H12", "group": "H", "length_ang": 1.526, "bond_order": 0.95, "charge": -0.07, "angle_from_the_leaving_atom": 70}], "other_imaginary_modes_counted_as_real_per_cm": ["30i"]}, {"point": "intermediate 1", "what": "an intermediate with the bond broken and a new group on the centre", "molecules": "GeSiH₇O⁺ + SiH₃⁻ + 3 H₂O", "free_energy_at_25_C_kJ_per_mol": {"ωB97M-V": 185.9, "PBE0-D3(BJ)": 181.7, "r²SCAN-D4": 181.1, "LC-ωPBE-D3(BJ)": 195.2, "CCSD(T)": 204.2, "ωB97M-V in C-PCM": 198.9}, "energy_without_thermal_terms_by_ωB97M-V_kJ_per_mol": 148.0, "centre": "Ge2", "centre's_charge": 0.64, "centre's_neighbours": [{"atoms": "Ge2–Si3", "group": "SiH₃, which leaves", "length_ang": 4.26, "bond_order": 0, "charge": -0.28}, {"atoms": "Ge2–Si1", "group": "SiH₃", "length_ang": 2.398, "bond_order": 0.98, "charge": 0.44, "angle_from_the_leaving_atom": 68}, {"atoms": "Ge2–O6", "group": "OH₂", "length_ang": 1.91, "bond_order": 0.6, "charge": -0.69, "hydrogen_bonds_accepted": 0, "angle_from_the_leaving_atom": 81}, {"atoms": "Ge2–H11", "group": "H", "length_ang": 1.532, "bond_order": 0.96, "charge": -0.07, "angle_from_the_leaving_atom": 63}, {"atoms": "Ge2–H12", "group": "H", "length_ang": 1.536, "bond_order": 0.95, "charge": -0.07, "angle_from_the_leaving_atom": 175}]}, {"point": "saddle 2", "what": "Between the two ends of its descents, H16 moves from O4 to O7 and H23 moves from O7 to Si3.", "unstable_mode_per_cm": "1047i", "that_mode_mostly_changes": ["O7–H23", "Si3–H23", "O7–H16", "O4–H16"], "free_energy_at_25_C_kJ_per_mol": {"ωB97M-V": 184.6, "PBE0-D3(BJ)": 176.5, "r²SCAN-D4": 170.3, "LC-ωPBE-D3(BJ)": 190.1, "CCSD(T)": 203.3, "ωB97M-V in C-PCM": 194.6}, "energy_without_thermal_terms_by_ωB97M-V_kJ_per_mol": 160.4, "note": "By ωB97M-V, with the thermal terms, it lies under a neighbouring minimum, and so is no barrier from that side.", "centre": "Ge2", "centre's_charge": 0.64, "centre's_neighbours": [{"atoms": "Ge2–Si3", "group": "SiH₃, which leaves", "length_ang": 4.139, "bond_order": 0, "charge": -0.1}, {"atoms": "Ge2–Si1", "group": "SiH₃", "length_ang": 2.399, "bond_order": 0.97, "charge": 0.43, "angle_from_the_leaving_atom": 72}, {"atoms": "Ge2–O4", "group": "OH₂", "length_ang": 1.894, "bond_order": 0.62, "charge": -0.72, "hydrogen_bonds_accepted": 0, "angle_from_the_leaving_atom": 85}, {"atoms": "Ge2–H11", "group": "H", "length_ang": 1.536, "bond_order": 0.96, "charge": -0.07, "angle_from_the_leaving_atom": 167}, {"atoms": "Ge2–H12", "group": "H", "length_ang": 1.532, "bond_order": 0.96, "charge": -0.07, "angle_from_the_leaving_atom": 55}], "other_changing_bonds": [{"atoms": "Si3–H23", "length_ang": 1.932, "bond_order": 0.46}, {"atoms": "O4–H16", "length_ang": 1.123, "bond_order": 0.51}, {"atoms": "O7–H16", "length_ang": 1.319, "bond_order": 0.33}, {"atoms": "O7–H23", "length_ang": 1.162, "bond_order": 0.47}]}, {"point": "the products' complex", "molecules": "GeSiH₆O + SiH₄ + 3 H₂O", "free_energy_at_25_C_kJ_per_mol": {"ωB97M-V": 26.3, "PBE0-D3(BJ)": 39.2, "r²SCAN-D4": 31.7, "LC-ωPBE-D3(BJ)": 31.5, "CCSD(T)": 35.1, "ωB97M-V in C-PCM": 33.5}, "energy_without_thermal_terms_by_ωB97M-V_kJ_per_mol": -7.9, "centre": "Ge2", "centre's_charge": 0.65, "centre's_neighbours": [{"atoms": "Ge2–Si3", "group": "SiH₄, which leaves", "length_ang": 4.458, "bond_order": 0, "charge": 0.57}, {"atoms": "Ge2–Si1", "group": "SiH₃", "length_ang": 2.397, "bond_order": 0.97, "charge": 0.39}, {"atoms": "Ge2–O4", "group": "OH", "length_ang": 1.836, "bond_order": 0.73, "charge": -0.86, "hydrogen_bonds_accepted": 1}, {"atoms": "Ge2–H11", "group": "H", "length_ang": 1.538, "bond_order": 0.95, "charge": -0.09}, {"atoms": "Ge2–H12", "group": "H", "length_ang": 1.544, "bond_order": 0.94, "charge": -0.1}]}], "barrier": {"at_25_C_kJ_per_mol": {"ωB97M-V": 194.4, "PBE0-D3(BJ)": 195.4, "r²SCAN-D4": 197.2, "LC-ωPBE-D3(BJ)": 207.0, "CCSD(T)": 211.4, "ωB97M-V in C-PCM": 205.0}, "range_over_the_methods_kJ_per_mol": 17.0, "that_range_as_percent_of_ωB97M-V's_barrier": 9, "by_ωB97M-V_it_runs": "from the separate reactants to saddle 1", "its_parts_by_ωB97M-V_kJ_per_mol": {"energy_in_a_vacuum": 234.1, "the_continuum": -74.3, "zero_point_energy": -2.9, "thermal_enthalpy": 3.2, "minus_T_times_entropy": 34.3}, "the_same_rise_by_the_structures'_B3LYP-D4_kJ_per_mol": 204.1}, "rates": [{"celsius": 25, "barrier_by_ωB97M-V_kJ_per_mol": 194.4, "log10_of_the_rate_per_second_in_pure_water": {"ωB97M-V": -21.3, "PBE0-D3(BJ)": -21.4, "r²SCAN-D4": -21.8, "LC-ωPBE-D3(BJ)": -23.5, "CCSD(T)": -24.2, "ωB97M-V in C-PCM": -23.1}}, {"celsius": 80, "barrier_by_ωB97M-V_kJ_per_mol": 201.6, "log10_of_the_rate_per_second_in_pure_water": {"ωB97M-V": -17.0, "PBE0-D3(BJ)": -17.1, "r²SCAN-D4": -17.4, "LC-ωPBE-D3(BJ)": -18.8, "CCSD(T)": -19.5, "ωB97M-V in C-PCM": -18.5}}, {"celsius": 160, "barrier_by_ωB97M-V_kJ_per_mol": 212.2, "log10_of_the_rate_per_second_in_pure_water": {"ωB97M-V": -12.6, "PBE0-D3(BJ)": -12.8, "r²SCAN-D4": -13.0, "LC-ωPBE-D3(BJ)": -14.2, "CCSD(T)": -14.7, "ωB97M-V in C-PCM": -13.9}}], "another_path": {"mechanism": "direct: no adduct of the new group was found to lie on the path", "points": ["the reactants' complex", {"point": "saddle 3", "what": "Between the two ends of its descents, Ge2–O5 forms, Ge2–Si3 breaks, H17 moves from O4 to O6, H21 moves from O6 to Si3, H22 moves from O5 to O7 and H23 moves from O7 to O4.", "unstable_mode_per_cm": "569i", "that_mode_mostly_changes": ["O4–H17", "O6–H17"], "free_energy_at_25_C_kJ_per_mol": {"ωB97M-V": 195.6, "PBE0-D3(BJ)": 187.2, "r²SCAN-D4": 184.7, "LC-ωPBE-D3(BJ)": 200.2, "CCSD(T)": 217.6, "ωB97M-V in C-PCM": 209.7}, "energy_without_thermal_terms_by_ωB97M-V_kJ_per_mol": 162.8, "centre": "Ge2", "centre's_charge": 0.59, "centre's_neighbours": [{"atoms": "Ge2–Si3", "group": "SiH₃, which leaves", "length_ang": 3.453, "bond_order": 0.12, "charge": -0.22}, {"atoms": "Ge2–Si1", "group": "SiH₃", "length_ang": 2.389, "bond_order": 0.97, "charge": 0.4, "angle_from_the_leaving_atom": 72}, {"atoms": "Ge2–O5", "group": "OH", "length_ang": 1.881, "bond_order": 0.64, "charge": -0.86, "hydrogen_bonds_accepted": 1, "angle_from_the_leaving_atom": 177}, {"atoms": "Ge2–H11", "group": "H", "length_ang": 1.53, "bond_order": 0.95, "charge": -0.09, "angle_from_the_leaving_atom": 81}, {"atoms": "Ge2–H12", "group": "H", "length_ang": 1.541, "bond_order": 0.94, "charge": -0.09, "angle_from_the_leaving_atom": 78}], "other_changing_bonds": [{"atoms": "O4–H17", "length_ang": 1.23, "bond_order": 0.4}, {"atoms": "O6–H17", "length_ang": 1.19, "bond_order": 0.44}, {"atoms": "O6–H21", "length_ang": 1.034, "bond_order": 0.66}]}, "the products' complex"], "barrier_at_25_C_kJ_per_mol": {"ωB97M-V": 195.6, "PBE0-D3(BJ)": 187.2, "r²SCAN-D4": 184.7, "LC-ωPBE-D3(BJ)": 200.2, "CCSD(T)": 217.6, "ωB97M-V in C-PCM": 209.7}}, "net_reaction": {"about": "That bond's reaction with the neutral reagent, between separate molecules in the continuum with no explicit water, each at 1 mol/L but for water, which is pure. Against eight measured equilibria, ωB97M-V's net reactions are 28 kJ/mol (109%) too favourable for the four in which HF replaces a borate's OH, and 6 (47%) off on average for the rest.", "smiles": "O + [SiH3][GeH2][SiH3] >> [OH][GeH2][SiH3] + [SiH4]", "free_energy_at_25_C_kJ_per_mol": {"ωB97M-V": -3.8, "PBE0-D3(BJ)": 12.1, "r²SCAN-D4": 2.0, "LC-ωPBE-D3(BJ)": 5.4, "CCSD(T)": 4.0, "ωB97M-V in C-PCM": -3.7}, "energy_without_thermal_terms_by_ωB97M-V_kJ_per_mol": 14.4}, "other_saddles_or_held_points": {"about": "These are the structures' own B3LYP-D4 energies, with no thermal terms, above the reactants' complex. None is on the paths above.", "list": [{"between": ["the products' complex", "an intermediate with the bond broken and a new group on the centre"], "is_a_saddle": true, "energy_kJ_per_mol": 168.8, "changing_bonds_ang": ["O–H 1.04", "O–H 1.25", "O–H 1.18"]}, {"between": ["the reactants' complex", "an intermediate with the bond broken and a new group on the centre"], "is_a_saddle": false, "energy_kJ_per_mol": 186.4, "changing_bonds_ang": ["Ge–Si 4.31"]}]}, "starts_in_the_search": 8369, "series": ["Ge–SiH₃, with H or SiH₃ on the centre, in which what changes is the number of SiH₃ groups on the centre", "Ge(SiH₃)–SiH₃, with H or OH on the centre, in which what changes is the number of OH groups on the centre", "Ge(SiH₃)–SiH₃, with H or F on the centre, in which what changes is the number of F groups on the centre", "MH₂ with two M′H₃ groups, one of which leaves, in which what changes is the elements M and M′", "GeH₂(SiH₃)–SiH₃ with each etchant"], "structures_ang": {"the separate cluster": ["Si -1.481 -1.152 -0.720", "Ge -0.502 0.791 0.270", "Si 1.864 0.550 0.514", "H -1.223 -2.344 0.131", "H -2.951 -0.991 -0.875", "H -0.888 -1.396 -2.061", "H -0.806 2.025 -0.609", "H -1.141 1.042 1.655", "H 2.465 1.764 1.126", "H 2.170 -0.618 1.382", "H 2.494 0.328 -0.813"], "the reactants' complex": ["Si -2.041 0.108 -0.245", "Ge -1.373 -1.789 1.049", "Si -0.670 -1.141 3.240", "O 0.567 1.132 -3.058", "O 1.439 -1.080 -1.694", "O 2.128 0.487 0.454", "O 1.386 2.727 -0.971", "H -3.332 0.627 0.280", "H -2.225 -0.255 -1.674", "H -1.029 1.188 -0.149", "H -0.221 -2.545 0.350", "H -2.560 -2.772 1.160", "H 0.502 -0.229 3.140", "H -1.763 -0.418 3.941", "H -0.278 -2.319 4.057", "H 0.851 0.274 -2.651", "H 1.106 1.223 -3.858", "H 0.763 -1.727 -1.441", "H 1.845 1.342 0.043", "H 1.579 0.393 1.247", "H 1.668 -0.610 -0.853", "H 0.595 3.150 -0.603", "H 1.063 2.233 -1.766"], "saddle 1": ["Si -1.199 1.815 -0.911", "Ge -0.321 -0.399 -0.848", "Si -2.981 -0.338 1.189", "O 2.258 1.154 0.881", "O 1.557 -0.020 -1.348", "O 0.011 0.923 2.504", "O 2.962 -2.141 -1.922", "H -0.901 2.556 0.332", "H -2.652 1.769 -1.194", "H -0.529 2.504 -2.052", "H -0.741 -1.313 -2.009", "H -0.030 -1.190 0.424", "H -3.351 -1.404 2.215", "H -4.335 0.352 1.088", "H -3.142 -1.229 -0.047", "H 2.988 0.731 1.360", "H 1.467 1.051 1.469", "H 2.099 -0.848 -1.568", "H 2.913 -2.363 -2.866", "H -0.843 0.623 2.090", "H 0.172 0.277 3.208", "H 2.626 -2.928 -1.464", "H 1.971 0.418 -0.531"], "intermediate 1": ["Si 0.284 0.057 2.535", "Ge -1.394 -1.231 1.406", "Si 2.263 -1.065 -0.773", "O -0.740 -0.814 -2.227", "O 0.909 2.055 -1.298", "O -1.986 -0.204 -0.092", "O -1.377 2.250 0.120", "H 1.099 -0.875 3.351", "H -0.399 1.029 3.424", "H 1.128 0.772 1.554", "H -0.947 -2.517 0.705", "H -2.711 -1.422 2.172", "H 3.030 -2.160 -1.503", "H 1.967 -1.833 0.509", "H 3.465 -0.281 -0.263", "H 0.207 -0.806 -1.886", "H -0.898 -1.728 -2.515", "H 1.194 1.105 -1.253", "H 0.775 2.222 -2.245", "H -1.524 -0.485 -0.975", "H -1.818 0.814 -0.001", "H -0.541 2.258 -0.423", "H -1.988 2.859 -0.324"], "saddle 2": ["Si -0.137 1.607 1.684", "Ge 0.912 1.911 -0.451", "Si 2.352 -1.614 1.170", "O -0.003 0.789 -1.672", "O -2.389 -1.488 -0.172", "O -2.585 0.964 -1.351", "O 0.233 -1.566 -1.081", "H 0.796 2.046 2.750", "H -1.364 2.440 1.726", "H -0.496 0.182 1.862", "H 0.725 3.295 -1.091", "H 2.349 1.400 -0.601", "H 2.483 -0.317 1.946", "H 2.190 -2.588 2.323", "H 3.810 -1.858 0.831", "H 0.137 -0.303 -1.450", "H -1.454 -1.633 -0.455", "H -2.650 0.078 -0.907", "H -3.137 0.898 -2.146", "H -1.006 0.933 -1.646", "H -2.347 -1.417 0.794", "H 0.535 -2.133 -1.811", "H 1.045 -1.627 -0.252"], "the products' complex": ["Si -0.100 1.528 1.103", "Ge 1.953 0.406 0.577", "Si -0.153 2.266 -2.885", "O 1.625 -1.397 0.470", "O 0.072 -2.177 2.611", "O -2.125 -1.849 1.000", "O -0.481 -1.893 -1.196", "H 0.135 2.992 1.189", "H -0.610 1.041 2.409", "H -1.114 1.258 0.053", "H 2.516 0.733 -0.816", "H 3.040 0.606 1.655", "H -1.570 2.687 -2.766", "H 0.384 2.693 -4.201", "H 0.642 2.889 -1.800", "H -1.627 -1.874 0.145", "H 1.156 -1.708 1.284", "H -0.780 -2.063 2.120", "H 0.064 -1.484 3.289", "H -2.719 -2.614 0.972", "H 0.339 -1.708 -0.668", "H -0.583 -1.121 -1.773", "H -0.065 0.789 -2.773"], "saddle 3": ["Si -0.678 1.847 -0.232", "Ge -0.461 -0.196 -1.451", "Si 2.706 1.105 -1.001", "O -0.507 -0.959 2.364", "O -2.194 -0.913 -1.595", "O 1.727 -0.769 1.464", "O -2.575 -1.691 0.951", "H -0.207 1.713 1.167", "H 0.054 2.946 -0.908", "H -2.123 2.218 -0.196", "H 0.196 -1.399 -0.772", "H 0.019 -0.023 -2.905", "H 4.077 0.506 -1.277", "H 2.383 1.584 -2.403", "H 3.149 2.433 -0.407", "H -0.757 -0.101 2.746", "H 0.602 -0.854 1.841", "H -2.834 -0.270 -1.939", "H -2.682 -2.654 0.964", "H 2.046 -1.656 1.224", "H 1.856 -0.184 0.621", "H -2.525 -1.440 -0.012", "H -1.271 -1.241 1.758"]}, "run_times": ["search by a learned potential (OrbMol-v2) plus a model of solvation, 3 runs (11 to 23 atoms): 19 to 1,471 s each on 16 vCPUs (AMD EPYC).", "convergence of saddles, with the descents to their ends, by B3LYP-D4 in C-PCM water, in PySCF, 5 runs (23 atoms): 437 to 1,106 s each on 8 vCPUs (AMD EPYC).", "relaxation of the lowest candidates by B3LYP-D4 in C-PCM water, in PySCF, 3 runs (23 atoms): 293 to 465 s each on 8 vCPUs (AMD EPYC, Intel Xeon).", "vibrations by B3LYP-D4 in C-PCM water, in PySCF, 6 runs (23 atoms): 356 to 598 s each on 16 vCPUs (AMD EPYC, Intel Xeon).", "relaxation of the lowest candidates by B3LYP-D4 in C-PCM water, in PySCF, 5 runs (3 to 12 atoms): 15 to 133 s each on 4 vCPUs (AMD EPYC).", "vibrations by B3LYP-D4 in C-PCM water, in PySCF, 5 runs (3 to 12 atoms): 7 to 235 s each on 4 vCPUs (AMD EPYC, Intel Xeon).", "search by a learned potential (OrbMol-v2) plus a model of solvation, 3 runs (3 to 9 atoms): 10 to 30 s each on 4 vCPUs (AMD EPYC).", "def2-TZVPD single points in PySCF, in four functionals in SMD water, and in ωB97M-V also in C-PCM and a vacuum, 11 runs (3 to 23 atoms): 18 to 534 s each on 4 vCPUs (AMD EPYC, Intel Xeon)."]}